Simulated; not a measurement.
{"formula": "Sc3PdIn3Ge2", "space_group": "P-62m", "property": "relaxed structure and formation energy", "method": {"name": "r²SCAN", "program": "dft", "known_error": "On alloys and other crystals with few anions or none in our tests, it missed measured formation enthalpies by 0.05 eV per atom and volumes by 1.5% on average. Its competing phases and elements may have used any of our builds. Put on one zero, their energies agreed within 0.13 meV per atom in nine of ten, but about one magnetic run in fifty ended in another state."}, "notes": ["A learned potential took the relaxation's first steps, and DFT finished it. No distortion of lower symmetry was looked for, except any that an order of spins or orbitals brings, so the crystal may be unstable against one.", "The hull is built from a list of measured and predicted phases of these elements, in the same method. Most of those were relaxed by a learned potential and then loosely by DFT, which in a few left the potential's cell as it was.", "In our tests the cohesive energies of 22 transition metals missed by 0.4 eV per atom on average, and a compound carries its elements' errors in proportion.", "The states at the Fermi level are averaged over about 0.1 eV.", "Our list of phases has no other structure of this formula, so none was compared."], "structure": {"cell": {"a": 7.109, "c": 4.112}, "sites": [["Sc", "3f", 0.411, 0, 0], ["Pd", "1a", 0, 0, 0], ["In", "3g", 0.7496, 0, 0.5], ["Ge", "2d", "1/3", "2/3", 0.5]], "relaxed_in": "r²SCAN", "before_relaxation": {"source": "a calculated one from the Alexandria database", "space_group": "P-62m", "cell": {"a": 7.178, "c": 4.119}, "sites": [["Sc", "3f", 0.4108, 0, 0], ["Pd", "1a", 0, 0, 0], ["In", "3g", 0.7489, 0, 0.5], ["Ge", "2d", "1/3", "2/3", 0.5]]}}, "values": {"formation_energy_eV_per_atom": -0.642, "energy_above_hull_meV_per_atom": 70, "cohesive_energy_eV_per_atom": 4.1, "band_gap_eV": 0.0, "states_at_fermi_level_per_eV_per_atom": 0.49, "unenhanced_sommerfeld_coefficient_mJ_per_K2_per_mol_of_atoms": 1.17, "density_g_per_cm3": 6.74, "volume_Å3_per_atom": 20.0, "magnetic_order": "none", "dimensions_of_bonding": 3, "is_polar": false, "nearest_neighbours_Å": {"In–Ge": 2.71, "Pd–In": 2.72, "Sc–Pd": 2.92}, "neighbours": {"Sc": "1 Pd at 2.92 Å, 4 Ge at 2.97 Å and 6 In (2 at 3.17 and 4 at 3.28 Å)", "Pd": "6 In at 2.72 Å and 3 Sc at 2.92 Å", "In": "2 Ge at 2.71 Å, 2 Pd at 2.72 Å, 2 In at 3.08 Å and 6 Sc (2 at 3.17 and 4 at 3.28 Å)", "Ge": "3 In at 2.71 Å and 6 Sc at 2.97 Å"}, "shortest_distances_of_other_pairs_Å": {"Sc–Sc": 3.72}, "lowest_mixture_of_other_formulas": [{"formula": "ScPd2In7", "space_group": "I4/mmm", "share_of_atoms": 0.37, "formation_energy_eV_per_atom": -0.462, "structure_is_by_analogy": true}, {"formula": "Sc5Ge4", "space_group": "Pnma", "share_of_atoms": 0.333, "formation_energy_eV_per_atom": -0.927, "structure_is_from": "the Materials Project"}, {"formula": "ScGe", "space_group": "Cmcm", "share_of_atoms": 0.148, "formation_energy_eV_per_atom": -0.895, "structure_is_from": "the Materials Project"}, {"formula": "ScPdIn2", "space_group": "I4mm", "share_of_atoms": 0.148, "formation_energy_eV_per_atom": -0.673, "structure_is_by_analogy": true}], "energy_above_that_mixture_meV_per_atom": 70}, "notes_on_the_results": {"notes": ["The formation energy is relative to hcp Sc (ferromagnetic in r²SCAN, unlike the real metal; the moments lower that metal by about 40 meV per Sc atom), fcc Pd (ferromagnetic in r²SCAN, unlike the real metal; the moments lower that metal by about 10 meV per Pd atom), tetragonal In and diamond Ge.", "No lower state came from starting with parallel or opposed spins."]}, "run_times": {"relaxation_and_ground_state": ["The learned potential PET-MAD, first guess at the structure, which DFT may not use (9 atoms): 14 s on 4 vCPUs (AMD EPYC).", "r²SCAN single point, 11 runs: from 11 s (9 atoms, 250 k-points, light settings) to 41 s (18 atoms, 5×5×5 k-mesh, spin-polarised, light settings) on 4 vCPUs (Intel Xeon), summing to 4.2 min.", "r²SCAN single point, 3 runs (18 atoms, spin-polarised, light settings): from 21 s (180 k-points) to 37 s (162 k-points) on 16 vCPUs (AMD EPYC), summing to 84 s.", "r²SCAN relaxation (9 atoms, 243 k-points, 4 steps): 23 s on 4 vCPUs (Intel Xeon).", "r²SCAN single point with band energies (9 atoms, 360 k-points, bands at 134 k-points): 12 s on 16 vCPUs (AMD EPYC).", "Together these used 45 vCPU-minutes."]}}